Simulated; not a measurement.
{"formula": "V4ZnC2S", "space_group": "P-6m2", "property": "plasma frequency and Fermi velocity", "method": {"name": "r²SCAN", "program": "The DFT code and BoltzTraP2 26.3.1", "known_error": "In our tests on 28 metals, its plasma frequencies missed the measured ones by 13% in the median and were mostly too high, most of all in the magnets Fe and FeSn, at 1.7 and 2.6 times the measured."}, "notes": ["BoltzTraP2 interpolated the bands from 208 irreducible k-points. The sums over the Fermi surface are at 300 K, without spin–orbit coupling. The plasma frequency is Drude's, unscreened. All electrons are taken to have one mean free path λ, which isn't calculated. Correlations that make electrons heavier are left out."], "structure": {"cell": {"a": 3.014, "c": 11.72}, "sites": [["V", "2g", 0, 0, 0.361], ["V", "2h", "1/3", "2/3", 0.1809], ["Zn", "1a", 0, 0, 0], ["C", "2i", "2/3", "1/3", 0.2644], ["S", "1d", "1/3", "2/3", 0.5]], "relaxed_in": "r²SCAN", "starting_structure": "a calculated one from the Open Quantum Materials Database"}, "values": {"plasma_frequency_eV": 3.29, "rms_fermi_velocity_1e5_m_per_s": 2.56, "resistivity_times_mean_free_path_1e-16_ohm_m2": 13.0, "lowest_plasma_frequency_eV": 3.23, "highest_plasma_frequency_eV": 3.32, "resistivity_times_mean_free_path_along_best_axis_1e-16_ohm_m2": 12.6, "resistivity_times_mean_free_path_along_worst_axis_1e-16_ohm_m2": 14.0}, "ground_state": {"method": "r²SCAN", "program": "dft", "energy_above_hull_meV_per_atom": 90, "magnetic_order": "none"}, "notes_on_the_results": {"notes": ["The plasma frequency is 3.32 eV in the ab plane and 3.23 along c, with a root mean square of 3.29. On their own k-mesh, these sums have 0.73 states per eV and atom at the Fermi level.", "The resistivity times λ is 12.6 × 10⁻¹⁶ Ω m² in the ab plane and 14.0 along c, with a harmonic mean of 13.0."]}, "run_times": {"this_property": ["r²SCAN single point with band energies, 2 runs (8 atoms, 676 k-points): 22 s (bands at 81 k-points) and 26 s (bands at 208 k-points) on 4 vCPUs (AMD EPYC).", "r²SCAN single point with band energies (8 atoms, 676 k-points, bands at 320 k-points): 10 s on 16 vCPUs (AMD EPYC).", "BoltzTraP2, band interpolation and Boltzmann transport, 2 runs (8 atoms, 6 bands): 4 s (81 irreducible k-points) and 4 s (208 irreducible k-points) on 4 vCPUs (AMD EPYC).", "Together these used 6.4 vCPU-minutes."]}}